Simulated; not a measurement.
{"material": "amorphous Lu₂O₃ on InP", "family": "amorphous insulators on silicon, germanium and other cubic channels", "design": {"channel": "InP", "host": "Lu", "guest": null, "share": 0.5, "nitrogen": 0}, "what": "one periodic stack of amorphous Lu₂O₃ and InP(001), with two interfaces", "formula": "In48Lu56O96P40", "method": "A stack is periodic, with two abrupt interfaces on InP(001), and has no native oxide, interlayer, hydrogen or fixed charge. Both of the channel's faces end in In. The insulator has just enough extra anions to take the electrons of the faces' cut bonds. The insulator was melted and quenched between the faces by the learned potential PET-MAD, with every mass set to 25 u, under restraints that keep the channel whole, its back bonds free of anions, the anions apart and the film unpolarised. Then r²SCAN relaxed it for up to about eight steps at one k-point, with the channel's inner planes held, and lined up the two sides by the potentials at their atoms. The insulator's edges are medians over 6 cells of the glass alone, which PET-MAD quenched and r²SCAN relaxed. They are from PBE0 with 1/ε∞ of exact exchange, in one snapshot of PET-MAD's zero-point and 300 K vibrations. The channel's edges are HSE06's at r²SCAN's lattice, with the valence edge raised as spin–orbit coupling raises r²SCAN's. The code is our DFT code, but for the channel's lattice and spin–orbit shift and the glass's ε∞, which are VASP's.", "check_against_measurements": {"summary": "This method failed its check, against internal photoemission from one group on 12 channels and photoemission from seven groups on silicon. Between channels, a change in the insulator's conduction edge over the channel's valence edge was 0.68 eV off (root mean square), where 0.5 was allowed and predicting no change gives 0.70. A change of insulator was 0.69 eV off for electrons, against 0.64, and 0.87 for holes, against 0.92. Without silica, both were about twice as far off as predicting no change. Against internal photoemission, the conduction edges of insulators other than silica lay 0.5 eV too low on silicon, on average, and 0.5 eV too high on germanium. Barriers for holes were 0.7 eV too high on average, and Al₂O₃'s and HfO₂'s on silicon 0.9 to 2.3 eV too high. Nine of the alloy channels weren't compared, SiGe among them. The channel's gap, which the barrier for electrons subtracts, is unchecked, as are the density, the permittivity and the bonds.", "properties": {}}, "caveats": ["The potential feels no long-range field, and it sets where the ions near the interface end up, and so the interface's dipole. Melting eight pairs again in r²SCAN moved their mean barriers by up to 0.7 eV, and the standard errors leave that out.", "A stack has a gap if r²SCAN gives it over 0.3 eV at its one k-point. The others are averaged in, and the mean is unsound if they are the majority.", "By our own rule, a cell is partly crystallised if its cations' strongest Bragg peak is over half a perfect crystal's. Glassy ones have 0.15 to 0.4 of it, and some lie between.", "The hybrid's gaps of these glasses can miss those of real films by about 2 eV either way. Silica's is 9.9 eV against a measured 8.9 (Afanas'ev and Stesmans, 2000)."], "this_stack": {"electron_barrier_ev": 2.355, "hole_barrier_ev": 1.81, "r2scan_gap_at_one_k_point_ev": 1.861}, "mean_of_all_stacks": {"electron_barrier_ev": 2.25, "hole_barrier_ev": 1.915, "percent_with_a_gap": 100.0}, "partly_crystallised": false, "strongest_bragg_peak_of_the_cations": 0.229, "mean_atom_of_the_channel_faces": {"bonds_to_insulator_anions": 2.312, "bonds_to_insulator_cations": 0.125, "bonds_along_the_face": 0.0, "share_with_under_four_bonds": 0.0}, "largest_force_left_ev_angstrom": 0.114, "quench_ps": 14.1, "structure_from_learned_potential": {"lattice_angstrom": [[11.81, 0.0, 0.0], [0.0, 11.81, 0.0], [0.0, 0.0, 31.64]], "sites_fractional": [["In", 0.0019, 0.9959, 0.4632], ["In", 0.2494, 0.2843, 0.4724], ["In", 0.9925, 0.5045, 0.4578], ["In", 0.286, 0.7723, 0.4614], ["In", 0.5045, 0.0104, 0.4611], ["In", 0.7569, 0.2453, 0.4643], ["In", 0.4824, 0.4837, 0.4783], ["In", 0.7733, 0.7719, 0.4757], ["P", 0.1336, 0.3882, 0.417], ["P", 0.3646, 0.14, 0.4243], ["P", 0.1336, 0.8734, 0.4194], ["P", 0.3861, 0.6192, 0.4218], ["P", 0.6184, 0.3786, 0.4261], ["P", 0.8849, 0.1243, 0.4175], ["P", 0.6315, 0.8686, 0.4229], ["P", 0.8714, 0.6441, 0.4207], ["In", 0.0064, 0.2557, 0.3729], ["In", 0.2542, 0.008, 0.3734], ["In", 0.0035, 0.7535, 0.372], ["In", 0.2581, 0.509, 0.3715], ["In", 0.4997, 0.2542, 0.3754], ["In", 0.7511, 0.9986, 0.374], ["In", 0.5057, 0.7494, 0.3737], ["In", 0.7463, 0.5015, 0.3764], ["P", 0.125, 0.125, 0.3266], ["P", 0.375, 0.375, 0.3266], ["P", 0.125, 0.625, 0.3266], ["P", 0.375, 0.875, 0.3266], ["P", 0.625, 0.125, 0.3266], ["P", 0.875, 0.375, 0.3266], ["P", 0.625, 0.625, 0.3266], ["P", 0.875, 0.875, 0.3266], ["In", 0.0, 0.0, 0.2799], ["In", 0.25, 0.25, 0.2799], ["In", 0.0, 0.5, 0.2799], ["In", 0.25, 0.75, 0.2799], ["In", 0.5, 0.0, 0.2799], ["In", 0.75, 0.25, 0.2799], ["In", 0.5, 0.5, 0.2799], ["In", 0.75, 0.75, 0.2799], ["P", 0.125, 0.375, 0.2333], ["P", 0.375, 0.125, 0.2333], ["P", 0.125, 0.875, 0.2333], ["P", 0.375, 0.625, 0.2333], ["P", 0.625, 0.375, 0.2333], ["P", 0.875, 0.125, 0.2333], ["P", 0.625, 0.875, 0.2333], ["P", 0.875, 0.625, 0.2333], ["In", 0.0, 0.25, 0.1866], ["In", 0.25, 0.0, 0.1866], ["In", 0.0, 0.75, 0.1866], ["In", 0.25, 0.5, 0.1866], ["In", 0.5, 0.25, 0.1866], ["In", 0.75, 0.0, 0.1866], ["In", 0.5, 0.75, 0.1866], ["In", 0.75, 0.5, 0.1866], ["P", 0.125, 0.125, 0.14], ["P", 0.375, 0.375, 0.14], ["P", 0.125, 0.625, 0.14], ["P", 0.375, 0.875, 0.14], ["P", 0.625, 0.125, 0.14], ["P", 0.875, 0.375, 0.14], ["P", 0.625, 0.625, 0.14], ["P", 0.875, 0.875, 0.14], ["In", 0.0014, 0.9962, 0.0932], ["In", 0.2474, 0.256, 0.0962], ["In", 0.9931, 0.5068, 0.0916], ["In", 0.2471, 0.7552, 0.0925], ["In", 0.5128, 0.9843, 0.0951], ["In", 0.7563, 0.2468, 0.0934], ["In", 0.5034, 0.496, 0.0927], ["In", 0.7561, 0.7442, 0.0907], ["P", 0.1288, 0.3797, 0.0481], ["P", 0.3805, 0.1215, 0.0585], ["P", 0.1255, 0.8811, 0.0416], ["P", 0.3759, 0.6273, 0.0465], ["P", 0.6358, 0.3727, 0.0445], ["P", 0.8808, 0.1209, 0.0451], ["P", 0.6337, 0.8725, 0.0427], ["P", 0.8808, 0.6306, 0.04], ["In", 0.0186, 0.2417, 0.0031], ["In", 0.2492, 0.0345, 0.0077], ["In", 0.0101, 0.7729, 0.9839], ["In", 0.2273, 0.5287, 0.0027], ["In", 0.5197, 0.2132, 0.0115], ["In", 0.7645, 0.0008, 0.9929], ["In", 0.5159, 0.7299, 0.9998], ["In", 0.7493, 0.5, 0.9922], ["Lu", 0.6973, 0.8273, 0.603], ["Lu", 0.3318, 0.8714, 0.8209], ["Lu", 0.7336, 0.0311, 0.5335], ["Lu", 0.1246, 0.0758, 0.8218], ["O", 0.2372, 0.3007, 0.6035], ["Lu", 0.0927, 0.6911, 0.6589], ["O", 0.7946, 0.9501, 0.8364], ["Lu", 0.8072, 0.743, 0.72], ["Lu", 0.118, 0.0177, 0.6685], ["Lu", 0.6273, 0.9547, 0.7004], ["Lu", 0.8871, 0.9487, 0.8985], ["O", 0.1516, 0.1542, 0.9674], ["O", 0.4656, 0.909, 0.7244], ["O", 0.6073, 0.0914, 0.973], ["O", 0.797, 0.2627, 0.8743], ["O", 0.6818, 0.3478, 0.7276], ["O", 0.3591, 0.3834, 0.5097], ["O", 0.9175, 0.1852, 0.7527], ["Lu", 0.3163, 0.3568, 0.7584], ["Lu", 0.9039, 0.6121, 0.5688], ["O", 0.0353, 0.5277, 0.5254], ["Lu", 0.3533, 0.0672, 0.7428], ["O", 0.6339, 0.6434, 0.7319], ["Lu", 0.422, 0.1761, 0.8497], ["O", 0.6623, 0.1281, 0.7062], ["O", 0.6429, 0.1033, 0.4811], ["Lu", 0.4675, 0.7726, 0.547], ["Lu", 0.2796, 0.5706, 0.8886], ["O", 0.1132, 0.2591, 0.5126], ["O", 0.4515, 0.2976, 0.8002], ["Lu", 0.2462, 0.6071, 0.7841], ["Lu", 0.1761, 0.9961, 0.9142], ["Lu", 0.5854, 0.2134, 0.7622], ["O", 0.4681, 0.212, 0.6235], ["Lu", 0.3109, 0.2363, 0.663], ["O", 0.3067, 0.7656, 0.7646], ["O", 0.8767, 0.9084, 0.5001], ["Lu", 0.0841, 0.3639, 0.6396], ["O", 0.1339, 0.441, 0.7703], ["Lu", 0.372, 0.8672, 0.6626], ["O", 0.9847, 0.7373, 0.7112], ["Lu", 0.1077, 0.8465, 0.7489], ["O", 0.5675, 0.1107, 0.8829], ["Lu", 0.0594, 0.7668, 0.8565], ["O", 0.7474, 0.8941, 0.7508], ["Lu", 0.6153, 0.987, 0.8339], ["Lu", 0.9947, 0.5728, 0.7489], ["Lu", 0.8295, 0.4739, 0.6473], ["O", 0.2567, 0.1428, 0.8743], ["O", 0.8276, 0.9428, 0.5862], ["O", 0.0587, 0.8576, 0.9263], ["O", 0.0411, 0.741, 0.5803], ["O", 0.8378, 0.5607, 0.7052], ["O", 0.4292, 0.3322, 0.8853], ["O", 0.9509, 0.3555, 0.6863], ["Lu", 0.0685, 0.2825, 0.7357], ["O", 0.3259, 0.1045, 0.5571], ["O", 0.662, 0.3811, 0.9337], ["O", 0.3007, 0.4718, 0.9462], ["Lu", 0.4813, 0.7309, 0.7513], ["O", 0.8256, 0.0912, 0.9358], ["O", 0.5969, 0.9033, 0.5493], ["O", 0.7804, 0.6489, 0.6159], ["O", 0.231, 0.6054, 0.6214], ["O", 0.4341, 0.2459, 0.7165], ["O", 0.6847, 0.643, 0.8709], ["Lu", 0.2701, 0.2761, 0.9265], ["Lu", 0.6024, 0.6476, 0.6637], ["O", 0.9013, 0.427, 0.7769], ["Lu", 0.5001, 0.9664, 0.9296], ["O", 0.1867, 0.843, 0.6769], ["O", 0.3888, 0.899, 0.4948], ["O", 0.0054, 0.9792, 0.7191], ["O", 0.6635, 0.431, 0.82], ["O", 0.1223, 0.3562, 0.9015], ["Lu", 0.086, 0.4181, 0.8368], ["O", 0.8199, 0.2077, 0.5282], ["O", 0.8356, 0.6598, 0.782], ["O", 0.0059, 0.2683, 0.5923], ["O", 0.1891, 0.9074, 0.8569], ["O", 0.3313, 0.0005, 0.9515], ["O", 0.0969, 0.6151, 0.9715], ["Lu", 0.1468, 0.1696, 0.5689], ["O", 0.5444, 0.9412, 0.6409], ["O", 0.1029, 0.5951, 0.8771], ["O", 0.1094, 0.0013, 0.6005], ["O", 0.7018, 0.8056, 0.6704], ["O", 0.5756, 0.389, 0.5584], ["O", 0.3679, 0.8791, 0.5921], ["Lu", 0.2609, 0.9432, 0.5445], ["O", 0.2782, 0.4679, 0.8339], ["O", 0.5239, 0.6121, 0.5195], ["O", 0.6556, 0.8661, 0.8983], ["O", 0.8792, 0.3797, 0.4737], ["Lu", 0.844, 0.2784, 0.809], ["O", 0.8168, 0.4471, 0.5703], ["O", 0.2333, 0.9768, 0.777], ["O", 0.5589, 0.6994, 0.5989], ["O", 0.4691, 0.5572, 0.888], ["Lu", 0.6858, 0.1999, 0.9205], ["O", 0.7661, 0.688, 0.533], ["Lu", 0.7584, 0.7664, 0.8267], ["O", 0.4186, 0.2851, 0.9672], ["O", 0.084, 0.6917, 0.7932], ["O", 0.5673, 0.7967, 0.8115], ["Lu", 0.488, 0.0471, 0.5921], ["O", 0.6393, 0.1243, 0.576], ["O", 0.4809, 0.0724, 0.7935], ["Lu", 0.4772, 0.454, 0.8309], ["Lu", 0.809, 0.2367, 0.7004], ["Lu", 0.9547, 0.3415, 0.5336], ["Lu", 0.7527, 0.7223, 0.9277], ["O", 0.7439, 0.2941, 0.6419], ["Lu", 0.5151, 0.7374, 0.8774], ["Lu", 0.5674, 0.329, 0.6663], ["O", 0.6405, 0.4865, 0.6415], ["Lu", 0.7355, 0.5058, 0.7608], ["Lu", 0.0078, 0.499, 0.9279], ["O", 0.1229, 0.1988, 0.6749], ["O", 0.7205, 0.1414, 0.7969], ["Lu", 0.4889, 0.4367, 0.9389], ["Lu", 0.4076, 0.3379, 0.5782], ["O", 0.4073, 0.5293, 0.7635], ["O", 0.1686, 0.6053, 0.7113], ["O", 0.8371, 0.5596, 0.9368], ["O", 0.4322, 0.6922, 0.6831], ["O", 0.3332, 0.7041, 0.8473], ["Lu", 0.6467, 0.5575, 0.5684], ["O", 0.2339, 0.3811, 0.6957], ["O", 0.0021, 0.5317, 0.6236], ["Lu", 0.1667, 0.6232, 0.5605], ["O", 0.0125, 0.9282, 0.8039], ["O", 0.927, 0.4364, 0.8692], ["O", 0.6231, 0.6139, 0.9687], ["O", 0.4186, 0.4196, 0.6421], ["Lu", 0.3176, 0.5442, 0.6751], ["O", 0.8853, 0.7661, 0.8773], ["O", 0.2205, 0.2019, 0.7672], ["O", 0.0206, 0.2431, 0.8282], ["O", 0.9421, 0.338, 0.9571], ["Lu", 0.9866, 0.91, 0.5635], ["Lu", 0.8708, 0.0096, 0.7735], ["Lu", 0.7123, 0.2837, 0.5763], ["O", 0.0242, 0.0675, 0.8844], ["Lu", 0.7528, 0.4648, 0.8809], ["O", 0.0969, 0.0024, 0.5189], ["O", 0.3045, 0.0483, 0.6766], ["O", 0.4663, 0.7896, 0.9418], ["Lu", 0.966, 0.2384, 0.8986], ["O", 0.4488, 0.9278, 0.8668], ["O", 0.2646, 0.739, 0.527], ["O", 0.8456, 0.8552, 0.9633]]}, "structure_after_r2scan": {"lattice_angstrom": [[11.81, 0.0, 0.0], [0.0, 11.81, 0.0], [0.0, 0.0, 31.64]], "sites_fractional": [["In", 0.9948, 0.9914, 0.4635], ["In", 0.2383, 0.2795, 0.4729], ["In", 0.9858, 0.501, 0.4569], ["In", 0.2831, 0.7638, 0.4597], ["In", 0.4988, 0.0066, 0.4599], ["In", 0.7518, 0.2407, 0.4629], ["In", 0.4807, 0.468, 0.4833], ["In", 0.7651, 0.7692, 0.4752], ["P", 0.1299, 0.3874, 0.4166], ["P", 0.3587, 0.1386, 0.4246], ["P", 0.1299, 0.8706, 0.4198], ["P", 0.3876, 0.6109, 0.4227], ["P", 0.6136, 0.3759, 0.4266], ["P", 0.8823, 0.1214, 0.417], ["P", 0.6264, 0.8656, 0.4219], ["P", 0.8677, 0.6435, 0.42], ["In", 0.0044, 0.2537, 0.3732], ["In", 0.2511, 0.005, 0.3739], ["In", 0.0019, 0.7515, 0.3719], ["In", 0.2572, 0.5079, 0.3719], ["In", 0.4963, 0.2516, 0.376], ["In", 0.7481, 0.9956, 0.3743], ["In", 0.5012, 0.7442, 0.3741], ["In", 0.7437, 0.4991, 0.3771], ["P", 0.125, 0.125, 0.3266], ["P", 0.375, 0.375, 0.3266], ["P", 0.125, 0.625, 0.3266], ["P", 0.375, 0.875, 0.3266], ["P", 0.625, 0.125, 0.3266], ["P", 0.875, 0.375, 0.3266], ["P", 0.625, 0.625, 0.3266], ["P", 0.875, 0.875, 0.3266], ["In", 0.0, 0.0, 0.2799], ["In", 0.25, 0.25, 0.2799], ["In", 0.0, 0.5, 0.2799], ["In", 0.25, 0.75, 0.2799], ["In", 0.5, 0.0, 0.2799], ["In", 0.75, 0.25, 0.2799], ["In", 0.5, 0.5, 0.2799], ["In", 0.75, 0.75, 0.2799], ["P", 0.125, 0.375, 0.2333], ["P", 0.375, 0.125, 0.2333], ["P", 0.125, 0.875, 0.2333], ["P", 0.375, 0.625, 0.2333], ["P", 0.625, 0.375, 0.2333], ["P", 0.875, 0.125, 0.2333], ["P", 0.625, 0.875, 0.2333], ["P", 0.875, 0.625, 0.2333], ["In", 0.0, 0.25, 0.1866], ["In", 0.25, 0.0, 0.1866], ["In", 0.0, 0.75, 0.1866], ["In", 0.25, 0.5, 0.1866], ["In", 0.5, 0.25, 0.1866], ["In", 0.75, 0.0, 0.1866], ["In", 0.5, 0.75, 0.1866], ["In", 0.75, 0.5, 0.1866], ["P", 0.125, 0.125, 0.14], ["P", 0.375, 0.375, 0.14], ["P", 0.125, 0.625, 0.14], ["P", 0.375, 0.875, 0.14], ["P", 0.625, 0.125, 0.14], ["P", 0.875, 0.375, 0.14], ["P", 0.625, 0.625, 0.14], ["P", 0.875, 0.875, 0.14], ["In", 0.0009, 0.996, 0.0925], ["In", 0.2451, 0.2578, 0.0959], ["In", 0.9905, 0.5084, 0.0908], ["In", 0.246, 0.7556, 0.0919], ["In", 0.5117, 0.9849, 0.0949], ["In", 0.7551, 0.2473, 0.0929], ["In", 0.5024, 0.4958, 0.0921], ["In", 0.7545, 0.7446, 0.0896], ["P", 0.1233, 0.3778, 0.0476], ["P", 0.3743, 0.1187, 0.0592], ["P", 0.1217, 0.8784, 0.0406], ["P", 0.3703, 0.6235, 0.0461], ["P", 0.6302, 0.3681, 0.044], ["P", 0.8753, 0.1178, 0.0449], ["P", 0.6281, 0.8714, 0.042], ["P", 0.8755, 0.6283, 0.0384], ["In", 0.0111, 0.2401, 0.0028], ["In", 0.2436, 0.0354, 0.0072], ["In", 0.0002, 0.7693, 0.9834], ["In", 0.2185, 0.5273, 0.002], ["In", 0.5099, 0.21, 0.011], ["In", 0.7562, 0.9994, 0.9921], ["In", 0.5077, 0.7283, 0.9989], ["In", 0.7392, 0.4945, 0.9905], ["Lu", 0.6828, 0.8251, 0.6032], ["Lu", 0.3199, 0.867, 0.8213], ["Lu", 0.7234, 0.026, 0.5321], ["Lu", 0.1135, 0.0724, 0.8214], ["O", 0.2251, 0.2935, 0.6031], ["Lu", 0.0788, 0.6849, 0.6583], ["O", 0.7827, 0.9436, 0.8355], ["Lu", 0.7934, 0.7372, 0.7192], ["Lu", 0.1046, 0.0111, 0.669], ["Lu", 0.6121, 0.9492, 0.6998], ["Lu", 0.8746, 0.9453, 0.8975], ["O", 0.1433, 0.1521, 0.9674], ["O", 0.4503, 0.9016, 0.7228], ["O", 0.5969, 0.0887, 0.9725], ["O", 0.7843, 0.2604, 0.874], ["O", 0.6637, 0.3429, 0.7256], ["O", 0.3424, 0.3813, 0.5108], ["O", 0.9008, 0.1774, 0.7513], ["Lu", 0.3004, 0.3476, 0.7573], ["Lu", 0.8934, 0.6079, 0.5683], ["O", 0.0256, 0.5235, 0.5246], ["Lu", 0.3406, 0.0584, 0.7418], ["O", 0.6179, 0.637, 0.7308], ["Lu", 0.4095, 0.1679, 0.8494], ["O", 0.6448, 0.1233, 0.7051], ["O", 0.6392, 0.0976, 0.4778], ["Lu", 0.4569, 0.769, 0.5455], ["Lu", 0.266, 0.5686, 0.888], ["O", 0.1005, 0.2506, 0.5113], ["O", 0.4358, 0.2905, 0.7997], ["Lu", 0.2301, 0.5993, 0.7821], ["Lu", 0.1643, 0.9905, 0.9144], ["Lu", 0.5703, 0.2085, 0.7616], ["O", 0.4554, 0.208, 0.622], ["Lu", 0.2962, 0.2274, 0.6625], ["O", 0.2929, 0.7584, 0.7651], ["O", 0.8685, 0.9052, 0.4998], ["Lu", 0.0728, 0.3619, 0.6393], ["O", 0.1167, 0.4333, 0.7694], ["Lu", 0.3585, 0.86, 0.6603], ["O", 0.971, 0.7291, 0.7102], ["Lu", 0.0956, 0.8382, 0.7491], ["O", 0.5583, 0.1074, 0.8819], ["Lu", 0.0467, 0.7629, 0.8558], ["O", 0.7342, 0.8904, 0.7494], ["Lu", 0.6044, 0.9837, 0.8323], ["Lu", 0.9778, 0.5639, 0.7478], ["Lu", 0.8164, 0.4666, 0.6463], ["O", 0.2432, 0.1376, 0.8732], ["O", 0.8132, 0.939, 0.5856], ["O", 0.0475, 0.8526, 0.9262], ["O", 0.0315, 0.736, 0.5792], ["O", 0.8196, 0.5546, 0.7038], ["O", 0.4161, 0.3247, 0.8851], ["O", 0.9363, 0.3489, 0.6851], ["Lu", 0.0513, 0.2749, 0.7355], ["O", 0.3135, 0.0997, 0.5548], ["O", 0.6515, 0.3799, 0.934], ["O", 0.2894, 0.4689, 0.9457], ["Lu", 0.4673, 0.7256, 0.7508], ["O", 0.8145, 0.0893, 0.9353], ["O", 0.587, 0.8992, 0.5467], ["O", 0.7657, 0.6461, 0.614], ["O", 0.2163, 0.5946, 0.6205], ["O", 0.4175, 0.2377, 0.7161], ["O", 0.6726, 0.6394, 0.8709], ["Lu", 0.2583, 0.2709, 0.9263], ["Lu", 0.5884, 0.6392, 0.6625], ["O", 0.8814, 0.4182, 0.7743], ["Lu", 0.4919, 0.9629, 0.9289], ["O", 0.1745, 0.836, 0.6758], ["O", 0.3827, 0.8942, 0.4922], ["O", 0.9913, 0.9696, 0.7188], ["O", 0.6477, 0.4264, 0.8193], ["O", 0.1097, 0.3503, 0.9015], ["Lu", 0.0741, 0.4119, 0.8368], ["O", 0.809, 0.2051, 0.5272], ["O", 0.8199, 0.652, 0.7809], ["O", 0.9959, 0.2681, 0.5913], ["O", 0.1765, 0.9029, 0.857], ["O", 0.3225, 0.0025, 0.9507], ["O", 0.0879, 0.6117, 0.9706], ["Lu", 0.1324, 0.1625, 0.5686], ["O", 0.5335, 0.9372, 0.639], ["O", 0.0896, 0.5911, 0.8768], ["O", 0.0845, 0.0026, 0.6022], ["O", 0.686, 0.7985, 0.67], ["O", 0.5594, 0.3887, 0.5518], ["O", 0.3534, 0.8767, 0.59], ["Lu", 0.2528, 0.9378, 0.5396], ["O", 0.2631, 0.4647, 0.8334], ["O", 0.5119, 0.6106, 0.5188], ["O", 0.6438, 0.8627, 0.8994], ["O", 0.8731, 0.3754, 0.4715], ["Lu", 0.8298, 0.2715, 0.8082], ["O", 0.8047, 0.4429, 0.5682], ["O", 0.2202, 0.9703, 0.7763], ["O", 0.5449, 0.6968, 0.598], ["O", 0.4573, 0.5509, 0.8869], ["Lu", 0.6728, 0.198, 0.9201], ["O", 0.7561, 0.6804, 0.5309], ["Lu", 0.7465, 0.759, 0.8261], ["O", 0.4065, 0.2834, 0.9679], ["O", 0.0688, 0.6849, 0.7924], ["O", 0.5552, 0.7926, 0.811], ["Lu", 0.4742, 0.0444, 0.5904], ["O", 0.622, 0.1233, 0.5712], ["O", 0.4685, 0.066, 0.7918], ["Lu", 0.4612, 0.4475, 0.8299], ["Lu", 0.7926, 0.2304, 0.6989], ["Lu", 0.9442, 0.3387, 0.5327], ["Lu", 0.7419, 0.7202, 0.9279], ["O", 0.7289, 0.2866, 0.6397], ["Lu", 0.5027, 0.7312, 0.877], ["Lu", 0.5539, 0.3223, 0.665], ["O", 0.6273, 0.4794, 0.6377], ["Lu", 0.717, 0.499, 0.7597], ["Lu", 0.9968, 0.4951, 0.9277], ["O", 0.1094, 0.1925, 0.6752], ["O", 0.7051, 0.1354, 0.7962], ["Lu", 0.4766, 0.4328, 0.9379], ["Lu", 0.3922, 0.3355, 0.5783], ["O", 0.392, 0.5214, 0.7628], ["O", 0.1554, 0.5985, 0.7108], ["O", 0.8263, 0.5555, 0.9362], ["O", 0.4178, 0.6864, 0.682], ["O", 0.3235, 0.7024, 0.8488], ["Lu", 0.6361, 0.5562, 0.5669], ["O", 0.2218, 0.3746, 0.6944], ["O", 0.9862, 0.5279, 0.624], ["Lu", 0.1577, 0.6187, 0.559], ["O", 0.0012, 0.9219, 0.8039], ["O", 0.915, 0.4341, 0.8684], ["O", 0.615, 0.6128, 0.9687], ["O", 0.4071, 0.4162, 0.641], ["Lu", 0.3043, 0.538, 0.6745], ["O", 0.8736, 0.7622, 0.8769], ["O", 0.2034, 0.1948, 0.7675], ["O", 0.0058, 0.2377, 0.8276], ["O", 0.9307, 0.334, 0.9572], ["Lu", 0.9739, 0.9046, 0.5641], ["Lu", 0.8596, 0.0019, 0.7725], ["Lu", 0.6965, 0.2824, 0.5735], ["O", 0.0126, 0.063, 0.8846], ["Lu", 0.7411, 0.4618, 0.8799], ["O", 0.0861, 0.9971, 0.5197], ["O", 0.2924, 0.0403, 0.6753], ["O", 0.4533, 0.7858, 0.9414], ["Lu", 0.9523, 0.2326, 0.8987], ["O", 0.4371, 0.9285, 0.8663], ["O", 0.2574, 0.7342, 0.5252], ["O", 0.8359, 0.8532, 0.9629]]}, "definitions": "The barrier for holes is the channel's valence edge less the insulator's, and that for electrons is the insulator's conduction edge less the channel's. By our own rule, the glass's valence edge passes over one filled level for every 20 anions, which in oxides usually puts it 0.2 to 0.7 eV under the highest, and with nitrogen can put it further. Its conduction edge passes over up to as many empty levels that are spread over fewer than ten atoms.", "run_times": ["r²SCAN and HSE06 on the channel's crystal in our DFT code (8 atoms): 28 s on 16 vCPUs (AMD EPYC).", "melt, quench and vibrations of the glass with PET-MAD, 6 runs (100 atoms): 776 to 1,995 s each on 4 vCPUs (AMD EPYC, Intel Xeon).", "r²SCAN relaxation of the glass in our DFT code, 6 runs (100 atoms): 135 to 831 s each on 16 vCPUs (AMD EPYC).", "levels of the glass in our DFT code, once with HSE06 and twice with dielectric-dependent PBE0, 6 runs (100 atoms): 531 to 915 s each on 16 vCPUs (AMD EPYC, Intel Xeon).", "melt and quench of the insulator on the channel with PET-MAD, 10 runs (240 atoms): 660 to 1,593 s each on 16 vCPUs (AMD EPYC, Intel Xeon).", "r²SCAN relaxation of the stack in our DFT code, 10 runs (240 atoms): 294 to 681 s each on 16 vCPUs (AMD EPYC, Intel Xeon)."]}